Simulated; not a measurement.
{"formula": "La2Ti3O9", "space_group": "C2/m", "property": "infrared spectrum", "method": {"name": "r²SCAN, from the harmonic vibrations at Γ and the Born charges", "program": "dft", "known_error": "In our tests of r²SCAN on 200 measured infrared and Raman lines of 41 crystals, half of the frequencies were within 1.6% and nine in ten within 7%, soft ones worst, but no intensity was compared with a measurement."}, "notes": ["By symmetry, the optical modes are 21Ag + 15Bg, seen in Raman spectra alone; and 18Au + 27Bu, seen in infrared spectra alone.", "Only a few kinds of bond are examined in naming a mode's motion, so it may also stretch others.", "The lines are at their harmonic, transverse frequencies, and a negative one is imaginary. Stability away from Γ wasn't calculated. Intensities are areas, averaged over directions and for a mole of the formula as it's written. A relative one has the largest as 100, and is null where symmetry forbids the line. Brackets give the direction of the field that is absorbed. Only the main shares of the kinetic energy are given.", "The remaining notes are on the crystal's structure and ground state.", "The gap in r²SCAN is typically 20 to 30% too narrow, by our tests."], "caution": "Some of these results are doubtful; see the notes after them.", "structure": {"cell": {"a": 16.408, "b": 5.463, "c": 9.528, "beta": 125}, "sites": [["La", "2a", 0, 0, 0], ["La", "2d", 0, 0.5, 0.5], ["La", "4i", 0.1683, 0, 0.5017], ["Ti", "4i", 0.0907, 0, 0.76], ["Ti", "4i", 0.2477, 0, 0.2323], ["Ti", "4i", 0.4182, 0, 0.7553], ["O", "2b", 0, 0.5, 0], ["O", "2c", 0, 0, 0.5], ["O", "4i", 0.1543, 0, 0.9972], ["O", "4i", 0.3293, 0, 0.5001], ["O", "8j", 0.0083, 0.242, 0.2669], ["O", "8j", 0.1591, 0.2511, 0.7263], ["O", "8j", 0.1665, 0.2397, 0.2588]], "relaxed_in": "r²SCAN", "starting_structure": "a calculated one from the Materials Project"}, "values": {"infrared_active_lines": 45, "strongest_line_cm-1": null, "as_calculated_for_the_unstable_structure": {"strongest_line_cm-1": 184, "its_intensity_km_per_mol": 4829, "total_intensity_km_per_mol": 30535, "highest_polar_longitudinal_frequency_cm-1": 890, "lines": [{"frequency_cm-1": -82, "symmetry": "Au (∥ b)", "relative_intensity": 3, "raman_active": false, "kinetic_energy": "O 97%"}, {"frequency_cm-1": -14, "symmetry": "Au (∥ b)", "relative_intensity": 74, "raman_active": false, "kinetic_energy": "O 51%, La 47%"}, {"frequency_cm-1": 34, "symmetry": "Bu (⊥ b)", "relative_intensity": 50, "raman_active": false, "kinetic_energy": "O 68%, La 28%"}, {"frequency_cm-1": 60, "symmetry": "Bg", "relative_intensity": null, "raman_active": true, "kinetic_energy": "O 93%"}, {"frequency_cm-1": 78, "symmetry": "Bu (⊥ b)", "relative_intensity": 7, "raman_active": false, "kinetic_energy": "La 89%"}, {"frequency_cm-1": 79, "symmetry": "Au (∥ b)", "relative_intensity": 36, "raman_active": false, "kinetic_energy": "La 71%, O 25%"}, {"frequency_cm-1": 80, "symmetry": "Bu (⊥ b)", "relative_intensity": 34, "raman_active": false, "kinetic_energy": "La 69%, O 28%"}, {"frequency_cm-1": 95, "symmetry": "Bu (⊥ b)", "relative_intensity": 10, "raman_active": false, "kinetic_energy": "La 79%"}, {"frequency_cm-1": 97, "symmetry": "Au (∥ b)", "relative_intensity": 3, "raman_active": false, "kinetic_energy": "La 60%, O 40%"}, {"frequency_cm-1": 99, "symmetry": "Ag", "relative_intensity": null, "raman_active": true, "kinetic_energy": "La 92%"}, {"frequency_cm-1": 103, "symmetry": "Bg", "relative_intensity": null, "raman_active": true, "kinetic_energy": "La 79%"}, {"frequency_cm-1": 103, "symmetry": "Ag", "relative_intensity": null, "raman_active": true, "kinetic_energy": "La 51%, O 35%"}, {"frequency_cm-1": 109, "symmetry": "Bu (⊥ b)", "relative_intensity": 20, "raman_active": false, "kinetic_energy": "La 81%, O 17%"}, {"frequency_cm-1": 118, "symmetry": "Au (∥ b)", "relative_intensity": 3, "raman_active": false, "kinetic_energy": "O 64%, La 31%"}, {"frequency_cm-1": 119, "symmetry": "Bg", "relative_intensity": null, "raman_active": true, "kinetic_energy": "O 52%, Ti 48%"}, {"frequency_cm-1": 133, "symmetry": "Ag", "relative_intensity": null, "raman_active": true, "kinetic_energy": "O 49%, La 36%"}, {"frequency_cm-1": 135, "symmetry": "Bg", "relative_intensity": null, "raman_active": true, "kinetic_energy": "O 49%, Ti 41%"}, {"frequency_cm-1": 141, "symmetry": "Bu (⊥ b)", "relative_intensity": 19, "raman_active": false, "kinetic_energy": "O 51%, La 35%"}, {"frequency_cm-1": 141, "symmetry": "Ag", "relative_intensity": null, "raman_active": true, "kinetic_energy": "Ti 84%"}, {"frequency_cm-1": 145, "symmetry": "Au (∥ b)", "relative_intensity": 21, "raman_active": false, "kinetic_energy": "Ti 57%, La 27%, O 15%"}, {"frequency_cm-1": 160, "symmetry": "Bu (⊥ b)", "relative_intensity": 51, "raman_active": false, "kinetic_energy": "Ti 64%, La 21%"}, {"frequency_cm-1": 164, "symmetry": "Au (∥ b)", "relative_intensity": 6, "raman_active": false, "kinetic_energy": "O 93%"}, {"frequency_cm-1": 165, "symmetry": "Bg", "relative_intensity": null, "raman_active": true, "kinetic_energy": "O 93%"}, {"frequency_cm-1": 184, "symmetry": "Au (∥ b)", "relative_intensity": 25, "raman_active": false, "kinetic_energy": "O 79%, Ti 20%"}, {"frequency_cm-1": 184, "symmetry": "Bu (⊥ b)", "relative_intensity": 100, "raman_active": false, "kinetic_energy": "Ti 53%, O 40%", "motion": "stretches Ti–O"}, {"frequency_cm-1": 189, "symmetry": "Bu (⊥ b)", "relative_intensity": 10, "raman_active": false, "kinetic_energy": "La 56%, O 23%, Ti 20%"}, {"frequency_cm-1": 191, "symmetry": "Bg", "relative_intensity": null, "raman_active": true, "kinetic_energy": "O 97%"}, {"frequency_cm-1": 195, "symmetry": "Ag", "relative_intensity": null, "raman_active": true, "kinetic_energy": "O 92%"}, {"frequency_cm-1": 205, "symmetry": "Bu (⊥ b)", "relative_intensity": 29, "raman_active": false, "kinetic_energy": "O 73%"}, {"frequency_cm-1": 209, "symmetry": "Bg", "relative_intensity": null, "raman_active": true, "kinetic_energy": "O 94%"}, {"frequency_cm-1": 217, "symmetry": "Ag", "relative_intensity": null, "raman_active": true, "kinetic_energy": "O 79%, Ti 19%"}, {"frequency_cm-1": 228, "symmetry": "Au (∥ b)", "relative_intensity": 0, "raman_active": false, "kinetic_energy": "O 99%"}, {"frequency_cm-1": 239, "symmetry": "Bu (⊥ b)", "relative_intensity": 1, "raman_active": false, "kinetic_energy": "O 74%, Ti 24%"}, {"frequency_cm-1": 246, "symmetry": "Ag", "relative_intensity": null, "raman_active": true, "kinetic_energy": "Ti 66%, O 31%"}, {"frequency_cm-1": 247, "symmetry": "Au (∥ b)", "relative_intensity": 0, "raman_active": false, "kinetic_energy": "O 99%"}, {"frequency_cm-1": 256, "symmetry": "Bu (⊥ b)", "relative_intensity": 0, "raman_active": false, "kinetic_energy": "Ti 59%, O 36%"}, {"frequency_cm-1": 295, "symmetry": "Au (∥ b)", "relative_intensity": 2, "raman_active": false, "kinetic_energy": "O 99%"}, {"frequency_cm-1": 295, "symmetry": "Bg", "relative_intensity": null, "raman_active": true, "kinetic_energy": "O 100%"}, {"frequency_cm-1": 301, "symmetry": "Ag", "relative_intensity": null, "raman_active": true, "kinetic_energy": "O 55%, Ti 45%"}, {"frequency_cm-1": 306, "symmetry": "Bu (⊥ b)", "relative_intensity": 0, "raman_active": false, "kinetic_energy": "O 99%"}, {"frequency_cm-1": 328, "symmetry": "Bu (⊥ b)", "relative_intensity": 0, "raman_active": false, "kinetic_energy": "O 74%, Ti 25%"}, {"frequency_cm-1": 334, "symmetry": "Ag", "relative_intensity": null, "raman_active": true, "kinetic_energy": "O 56%, Ti 44%"}, {"frequency_cm-1": 336, "symmetry": "Bg", "relative_intensity": null, "raman_active": true, "kinetic_energy": "O 82%, Ti 18%"}, {"frequency_cm-1": 340, "symmetry": "Au (∥ b)", "relative_intensity": 0, "raman_active": false, "kinetic_energy": "O 74%, Ti 26%"}, {"frequency_cm-1": 350, "symmetry": "Ag", "relative_intensity": null, "raman_active": true, "kinetic_energy": "Ti 68%, O 31%"}, {"frequency_cm-1": 361, "symmetry": "Bu (⊥ b)", "relative_intensity": 0, "raman_active": false, "kinetic_energy": "Ti 53%, O 46%"}, {"frequency_cm-1": 365, "symmetry": "Au (∥ b)", "relative_intensity": 0, "raman_active": false, "kinetic_energy": "Ti 76%, O 23%"}, {"frequency_cm-1": 368, "symmetry": "Bg", "relative_intensity": null, "raman_active": true, "kinetic_energy": "Ti 77%, O 22%"}, {"frequency_cm-1": 374, "symmetry": "Bu (⊥ b)", "relative_intensity": 0, "raman_active": false, "kinetic_energy": "Ti 53%, O 44%", "motion": "stretches Ti–O"}, {"frequency_cm-1": 381, "symmetry": "Bu (⊥ b)", "relative_intensity": 0, "raman_active": false, "kinetic_energy": "Ti 60%, O 37%"}, {"frequency_cm-1": 383, "symmetry": "Bg", "relative_intensity": null, "raman_active": true, "kinetic_energy": "Ti 56%, O 44%"}, {"frequency_cm-1": 387, "symmetry": "Ag", "relative_intensity": null, "raman_active": true, "kinetic_energy": "Ti 66%, O 34%"}, {"frequency_cm-1": 403, "symmetry": "Ag", "relative_intensity": null, "raman_active": true, "kinetic_energy": "O 74%, Ti 25%"}, {"frequency_cm-1": 412, "symmetry": "Au (∥ b)", "relative_intensity": 0, "raman_active": false, "kinetic_energy": "O 58%, Ti 39%"}, {"frequency_cm-1": 417, "symmetry": "Au (∥ b)", "relative_intensity": 0, "raman_active": false, "kinetic_energy": "O 65%, Ti 32%"}, {"frequency_cm-1": 420, "symmetry": "Ag", "relative_intensity": null, "raman_active": true, "kinetic_energy": "O 74%, Ti 25%"}, {"frequency_cm-1": 428, "symmetry": "Bg", "relative_intensity": null, "raman_active": true, "kinetic_energy": "O 69%, Ti 28%"}, {"frequency_cm-1": 433, "symmetry": "Bu (⊥ b)", "relative_intensity": 0, "raman_active": false, "kinetic_energy": "O 94%"}, {"frequency_cm-1": 451, "symmetry": "Bu (⊥ b)", "relative_intensity": 0, "raman_active": false, "kinetic_energy": "O 73%, Ti 25%"}, {"frequency_cm-1": 467, "symmetry": "Ag", "relative_intensity": null, "raman_active": true, "kinetic_energy": "O 78%, Ti 21%"}, {"frequency_cm-1": 489, "symmetry": "Ag", "relative_intensity": null, "raman_active": true, "kinetic_energy": "O 94%", "motion": "stretches Ti–O"}, {"frequency_cm-1": 503, "symmetry": "Bu (⊥ b)", "relative_intensity": 0, "raman_active": false, "kinetic_energy": "O 80%, Ti 18%"}, {"frequency_cm-1": 506, "symmetry": "Ag", "relative_intensity": null, "raman_active": true, "kinetic_energy": "O 74%, Ti 25%"}, {"frequency_cm-1": 509, "symmetry": "Bu (⊥ b)", "relative_intensity": 3, "raman_active": false, "kinetic_energy": "O 81%, Ti 18%", "motion": "stretches Ti–O"}, {"frequency_cm-1": 513, "symmetry": "Au (∥ b)", "relative_intensity": 1, "raman_active": false, "kinetic_energy": "O 96%", "motion": "stretches Ti–O"}, {"frequency_cm-1": 516, "symmetry": "Bg", "relative_intensity": null, "raman_active": true, "kinetic_energy": "O 96%", "motion": "stretches Ti–O"}, {"frequency_cm-1": 525, "symmetry": "Bg", "relative_intensity": null, "raman_active": true, "kinetic_energy": "O 100%", "motion": "stretches Ti–O"}, {"frequency_cm-1": 526, "symmetry": "Ag", "relative_intensity": null, "raman_active": true, "kinetic_energy": "O 99%", "motion": "stretches Ti–O"}, {"frequency_cm-1": 543, "symmetry": "Bu (⊥ b)", "relative_intensity": 24, "raman_active": false, "kinetic_energy": "O 98%", "motion": "stretches Ti–O"}, {"frequency_cm-1": 548, "symmetry": "Au (∥ b)", "relative_intensity": 4, "raman_active": false, "kinetic_energy": "O 99%", "motion": "stretches Ti–O"}, {"frequency_cm-1": 549, "symmetry": "Bg", "relative_intensity": null, "raman_active": true, "kinetic_energy": "O 99%", "motion": "stretches Ti–O"}, {"frequency_cm-1": 553, "symmetry": "Bu (⊥ b)", "relative_intensity": 2, "raman_active": false, "kinetic_energy": "O 94%", "motion": "stretches Ti–O"}, {"frequency_cm-1": 556, "symmetry": "Au (∥ b)", "relative_intensity": 34, "raman_active": false, "kinetic_energy": "O 100%", "motion": "stretches Ti–O"}, {"frequency_cm-1": 561, "symmetry": "Bu (⊥ b)", "relative_intensity": 30, "raman_active": false, "kinetic_energy": "O 97%", "motion": "stretches Ti–O"}, {"frequency_cm-1": 571, "symmetry": "Ag", "relative_intensity": null, "raman_active": true, "kinetic_energy": "Ti 50%, O 50%"}, {"frequency_cm-1": 594, "symmetry": "Ag", "relative_intensity": null, "raman_active": true, "kinetic_energy": "O 95%", "motion": "stretches Ti–O"}, {"frequency_cm-1": 775, "symmetry": "Bu (⊥ b)", "relative_intensity": 19, "raman_active": false, "kinetic_energy": "O 98%", "motion": "stretches Ti–O"}, {"frequency_cm-1": 804, "symmetry": "Ag", "relative_intensity": null, "raman_active": true, "kinetic_energy": "O 95%", "motion": "stretches Ti–O"}, {"frequency_cm-1": 835, "symmetry": "Bu (⊥ b)", "relative_intensity": 3, "raman_active": false, "kinetic_energy": "O 93%", "motion": "stretches Ti–O"}, {"frequency_cm-1": 840, "symmetry": "Bu (⊥ b)", "relative_intensity": 4, "raman_active": false, "kinetic_energy": "O 95%", "motion": "stretches Ti–O"}, {"frequency_cm-1": 861, "symmetry": "Ag", "relative_intensity": null, "raman_active": true, "kinetic_energy": "O 96%", "motion": "stretches Ti–O"}]}}, "ground_state": {"method": "r²SCAN", "program": "dft", "energy_above_hull_meV_per_atom": 31, "magnetic_order": "none"}, "notes_on_the_results": {"notes": ["No line or strength counts as a value, since the structure is unstable.", "The Born charges, as means over directions and each element's atoms, are 4.23 for La, 6.77 for Ti and −3.20 for O. A line's dipole needn't follow from the mean Born charges, since their principal values run from −6.69 to −1.09 for O.", "An imaginary frequency means that in r²SCAN the crystal would distort along that vibration. Moving the atoms along the vibration at 82i cm⁻¹ would lower the space group to C2."]}, "run_times": {"this_property": ["r²SCAN DFPT Γ-point phonons, permittivity and Born charges with their ground state (28 atoms, 45 k-points, further k-points of its own for the field's response): 7 s on one H100 GPU."]}}